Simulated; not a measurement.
{"formula": "C10H10F3NO7", "space_group": "P-1", "property": "orbital make-up of the electronic states", "method": {"name": "r²SCAN+rVV10, with Löwdin's projections of the states", "program": "our DFT code", "known_error": "In our tests on 61 crystals, our DFT code and VASP agreed within 0.05 eV on a centre and 1 point on a share nine times in ten, but another choice of orbitals often changes a share by 10 to 60% of itself, and typically moves a centre by 0.1 eV, or by 0.3 for an early metal's d and 0.7 for a metal's p."}, "notes": ["Our DFT code projects the states on free atoms' orbitals, made orthogonal by Löwdin's method, and our own script averages over energy, so counts and shares are approximate.", "A shell's centre is the mean energy of the middle 80% of its filled states, over all its element's atoms, and its marks are the means around their 10% and 90% points. Its count includes its share of the bonds, so a formally empty shell has one too.", "Energies are from the valence-band top, and states are counted down to −12 eV. A shell may have gaps between its marks, so its centre is a mean and needn't be a level. Weight in a distant band can pull a mark far out, and the centre too.", "The shares of the highest filled and the lowest empty state are means over any states that are degenerate with them. Those within 0.3 eV can differ, since a flatter band nearby can outweigh that state.", "The rest of the states lies in shells that aren't named, such as most elements' outer s, or in no orbital, as between the atoms.", "The remaining notes are on the crystal's structure and ground state.", "In a crystal of molecules, the gap in r²SCAN+rVV10 was typically 35 to 45% narrower than by G₀W₀ in our tests."], "caution": "Some of these results are doubtful; see the notes after them.", "values": {"filled_shells": {"C 2p": {"electrons_per_atom": 2.3, "centre_eV": -5.16, "lower_mark_eV": -9.1, "upper_mark_eV": -1.8}, "H 1s": {"electrons_per_atom": 0.7, "centre_eV": -5.13, "lower_mark_eV": -10.1, "upper_mark_eV": -1.5}, "O 2p": {"electrons_per_atom": 4.6, "centre_eV": -3.21, "lower_mark_eV": -7.5, "upper_mark_eV": -0.4}, "N 2p": {"electrons_per_atom": 3.7, "centre_eV": -4.99, "lower_mark_eV": -9.6, "upper_mark_eV": -0.4}, "F 2p": {"electrons_per_atom": 5.2, "centre_eV": -5.28, "lower_mark_eV": -8.9, "upper_mark_eV": -3.5}}, "shares_within_0.3_eV_of_the_valence_band_top_percent": {"O 2p": 78, "C 2p": 11, "N 2p": 7, "H 1s": 1, "the rest": 3}, "shares_within_0.3_eV_of_the_conduction_band_bottom_percent": {"C 2p": 52, "O 2p": 23, "N 2p": 12, "F 2p": 4, "H 1s": 2, "the rest": 7}, "shares_of_the_highest_filled_state_percent": {"O 2p": 75, "C 2p": 12, "N 2p": 9, "H 1s": 1, "the rest": 3}, "shares_of_the_lowest_empty_state_percent": {"C 2p": 53, "O 2p": 22, "N 2p": 13, "F 2p": 4, "H 1s": 1, "the rest": 6}}, "structure": {"cell": {"a": 5.011, "b": 7.076, "c": 16.242, "alpha": 99.56, "beta": 96.36, "gamma": 96.09}, "sites": [["C", "2i", 0.0521, 0.2461, 0.1352], ["C", "2i", 0.1167, 0.5572, 0.6174], ["C", "2i", 0.1452, 0.4343, 0.6854], ["C", "2i", 0.1702, 0.551, 0.7735], ["C", "2i", 0.3584, 0.1226, 0.6885], ["C", "2i", 0.3735, 0.3216, 0.57], ["C", "2i", 0.3824, 0.3241, 0.6647], ["C", "2i", 0.405, 0.8073, 0.1707], ["C", "2i", 0.4217, 0.9934, 0.3432], ["C", "2i", 0.4219, 0.7694, 0.0753], ["H", "2i", 0.0364, 0.338, 0.088], ["H", "2i", -0.0437, 0.3348, 0.6756], ["H", "2i", 0.1154, 0.8704, 0.8787], ["H", "2i", 0.246, 0.1917, 0.1389], ["H", "2i", 0.1646, 0.0406, 0.6582], ["H", "2i", 0.1834, 0.1474, 0.803], ["H", "2i", 0.2409, 0.1985, 0.5317], ["H", "2i", 0.2584, 0.2195, 0.3339], ["H", "2i", 0.4318, 0.5905, 0.301], ["H", "2i", 0.4307, 0.6687, 0.4523], ["O", "2i", -0.0129, 0.6917, 0.6142], ["O", "2i", 0.0467, 0.3589, 0.2174], ["O", "2i", 0.1816, 0.7898, 0.1948], ["O", "2i", 0.2571, 0.4956, 0.5561], ["O", "2i", 0.2816, 0.9448, 0.3944], ["O", "2i", 0.3585, 0.5591, 0.8278], ["O", "2i", 0.409, 0.1538, 0.3118], ["N", "2i", 0.3616, 0.1359, 0.7791], ["F", "2i", 0.2883, 0.598, 0.0394], ["F", "2i", 0.3048, 0.9045, 0.0403], ["F", "2i", 0.3227, 0.2235, 0.9424]], "relaxed_in": "r²SCAN+rVV10", "starting_structure": "a measured one from the Crystallography Open Database"}, "ground_state": {"method": "r²SCAN+rVV10", "program": "our DFT code", "energy_above_hull_meV_per_atom": 225, "magnetic_order": "none"}, "notes_on_the_results": {"notes": ["What a shell has below the lowest energy that is counted, as in the 2s bands of N, O and F, is left out, so its count can be short. That limit may run through a band here, so the marks and centres of H 1s may depend on it.", "The remaining notes are on the crystal's structure and ground state.", "Its volume ends 10% smaller than in the measured structure from which it began. The calculation leaves out thermal and zero-point expansion."]}, "run_times": {"this_property": ["Our DFT code, r²SCAN+rVV10 single point with density of states (62 atoms, 60 k-points, 352-point k-mesh for the density of states): 3.4 min on 16 vCPUs (Intel Xeon)."]}}